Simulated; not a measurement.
{"formula": "TaW3", "space_group": "Cmcm", "property": "plasma frequency and Fermi velocity", "method": {"name": "r²SCAN", "program": "The DFT code and BoltzTraP2 26.3.1", "known_error": "In our tests on 28 metals, its plasma frequencies missed the measured ones by 13% in the median and were mostly too high, most of all in the magnets Fe and FeSn, at 1.7 and 2.6 times the measured."}, "notes": ["BoltzTraP2 interpolated the bands from 4950 irreducible k-points. The sums over the Fermi surface are at 300 K, without spin–orbit coupling. The plasma frequency is Drude's, unscreened. All electrons are taken to have one mean free path λ, which isn't calculated. Correlations that make electrons heavier are left out."], "values": {"plasma_frequency_eV": 6.22, "rms_fermi_velocity_1e5_m_per_s": 8.38, "resistivity_times_mean_free_path_1e-16_ohm_m2": 11.5, "lowest_plasma_frequency_eV": 5.49, "highest_plasma_frequency_eV": 6.67, "resistivity_times_mean_free_path_along_best_axis_1e-16_ohm_m2": 10.6, "resistivity_times_mean_free_path_along_worst_axis_1e-16_ohm_m2": 13.3}, "structure": {"cell": {"a": 6.389, "b": 9.036, "c": 4.521}, "sites": [["Ta", "4c", 0, 0.1243, 0.25], ["W", "4c", 0, 0.6257, 0.25], ["W", "8g", 0.2473, 0.3749, 0.25]], "relaxed_in": "r²SCAN", "starting_structure": "a calculated one from the Alexandria database"}, "ground_state": {"method": "r²SCAN", "program": "dft", "energy_above_hull_meV_per_atom": 8, "magnetic_order": "none"}, "notes_on_the_results": {"notes": ["The plasma frequency is 6.67 eV along c, 6.44 along a and 5.49 along b, with a root mean square of 6.22.", "The resistivity times λ is 10.6 × 10⁻¹⁶ Ω m² along c, 10.8 along a and 13.3 along b, with a harmonic mean of 11.5."]}, "run_times": {"this_property": ["r²SCAN single point with band energies (8 atoms, 360 k-points, bands at 106 k-points): 14 s on 4 vCPUs (AMD EPYC).", "r²SCAN single point with band energies, 12 runs (8 atoms, 360 k-points): from 6 s (bands at 320 k-points) to 19 s (bands at 896 k-points) on 16 vCPUs (AMD EPYC), summing to 2.6 min.", "BoltzTraP2, band interpolation and Boltzmann transport, 4 runs (8 atoms, 10 bands): from 17 s (283 irreducible k-points) to 27 s (1,793 irreducible k-points) on 4 vCPUs (Intel Xeon), summing to 82 s.", "BoltzTraP2, band interpolation and Boltzmann transport (8 atoms, 10 bands, 4,950 irreducible k-points): 98 s on 32 vCPUs (AMD EPYC).", "Together these used 1.7 vCPU-hours."]}}